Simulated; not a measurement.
{"material": "amorphous SiO₂/largely crystalline HfO₂ with an oxide layer of 50% Al and 50% Ce, at 10.9×10¹⁴ cations/cm²", "family": "thinner and thicker dipole layers between amorphous silica and largely crystalline hafnia", "design": {"dopant": "Al", "codopant": "Ce", "share": 50, "cations": 12}, "added_cations_1e14_per_cm2": {"Al": 5.44, "Ce": 5.44}, "method": "Learned potentials made this structure. NEP89 quenched the two films, and PET-MAD relaxed them, and then, with every mass set to 25 u, melted the middle of the stack at 5000 K, held it at 3200 K for 4.5 ps, cooled it to 1400 K in 9 ps and then to 100 K, and relaxed it. r²SCAN at 500 eV (PAW, Γ point, dipole correction) then relaxed it for up to 12 steps, towards 0.12 eV/Å. Atoms tagged 0 stayed where the potentials put them, and those tagged 2 moved as one body. The undoped stacks' and crystalline oxides' values were calculated beforehand in the DFT code, with the same PAW files. A threshold shift is the vacuum step of a blank, which is the same stack with a layer of HfO₂, less this stack's. The blank's layer has as many cations as this one. What HSE06 adds to the blank is taken from a blank with eight. No cell was tested for whether bonds still join the silica to the hafnia.", "check_against_measurements": "At this dose the method failed its check. With La, Al and Y, mean shifts from the blank were 0.37 V off, where predicting no shift gives 0.29, though the three came out in the measured order. From the stack with no layer, which wasn't the check's zero, they were 0.20 V off. The measured values were interpolated or scaled from other doses, and the other elements and quantities are unchecked at this one. Measured with Al alone, in other stacks: +40 mV for each 10¹⁴/cm² (Suarez-Segovia et al., IEEE Electron Device Letters), and +0.12 V for 0.56 nm of its oxide (Zheng et al., IEEE Transactions on Electron Devices, 2022). No measured shift was compared for Ce.", "limits": "There is no silicon channel, gate metal or fixed charge, and the layer was put at the interface by hand. The potentials have no explicit long-range electrostatics. PET-MAD's energies favour large dipoles more than r²SCAN's do, so it probably exaggerates differences between layers. The slab's free faces can set its gap. The melt's height is fixed by an assumed volume for each oxide, which the added thickness mostly repeats.", "note": "This is one small glass. Its step scatters from glass to glass by 0.6 to 1.2 V, depending on the layer, so only the mean of many is a prediction. A state's shares are as the DFT code divides it among the atoms, and another division would give other shares.", "zero_of_the_shifts": "The blank only adds HfO₂ to HfO₂, which should shift nothing, yet its vacuum step lies 0.41 ± 0.05 V from that of the stack with no layer, for an unknown cause. So the zero of these shifts is unsure by about that much, and those from the blank were mostly more negative than the measured ones.", "threshold_shift_of_all_cells_V": {"mean": -0.475, "standard_error": 0.065, "cells": 122, "mean_from_the_stack_with_no_layer": -0.058}, "r2SCAN": {"vacuum_step_hafnia_less_silica_eV": -0.627, "slab_gap_eV": 0.502, "highest_filled_state_shares": {"O": 0.94, "Si": 0.0, "Hf": 0.05, "Al": 0.01, "Ce": 0.01}, "lowest_empty_state_shares": {"O": 0.03, "Si": 0.0, "Hf": 0.0, "Al": 0.0, "Ce": 0.97}, "threshold_shift_V": -0.811, "largest_force_left_eV_per_angstrom": 0.1, "dopants": {"Al": {"effective_coordination_number": 4.31, "oxygen_bond_angstrom": 1.802, "share_of_its_oxygens_on_Si": 0.3, "share_of_its_oxygens_on_Hf": 0.65}, "Ce": {"effective_coordination_number": 4.28, "oxygen_bond_angstrom": 2.155, "share_of_its_oxygens_on_Si": 0.43, "share_of_its_oxygens_on_Hf": 0.54}}, "Si_O_Si_bridges": 40, "oxygens_on_one_Si": 16, "O_O_bonds": 0}, "structure_from_the_learned_potentials": {"cell_angstrom": [10.5, 10.5, 31.0], "elements": "O Si Si O O Si Si O O Si O O O O O O Si Si O O O O O Si O O O O O Si O O Si Si Si O O O O O Si O Si O O Si O Si O O O O O O Si Si Si O Si O Si O O O O O Si Si Si O O O O O Hf O O O O O Hf O Hf O Hf O O O O Hf O O O O O Hf O Hf Hf O Hf O O Hf Hf O O O O Hf O O Hf O O Hf Hf O Hf Hf O Hf Hf O O O Hf O O O O Hf O Hf O O Hf Hf O O O O O O O O O O Al O O Ce O Al O Al O O Ce O O Al O O O O Ce Ce Ce O O Al O O Ce Al O", "tags": "100010010110110111110011000011111010011100101100100110011100101100100111222212212121221211222221122221211212112212211212111111212112211222111111111111111111111111111111111111111", "positions_angstrom": [[2.417, 6.488, 10.764], [0.858, 0.258, 6.874], [0.683, 7.931, 6.526], [0.767, 7.976, 8.157], [7.122, 8.93, 16.605], [5.648, 7.048, 6.781], [1.409, 3.101, 6.939], [9.264, 3.219, 19.99], [6.904, 7.275, 5.729], [5.93, 10.322, 13.884], [2.676, 1.598, 10.532], [8.52, 2.298, 8.402], [0.055, 1.116, 11.577], [5.638, 8.726, 14.038], [2.857, 6.079, 8.246], [7.256, 0.204, 14.68], [1.022, 9.002, 13.686], [7.807, 10.372, 16.23], [9.441, 6.363, 11.899], [2.014, 8.997, 10.397], [10.346, 3.455, 6.681], [1.143, 9.414, 5.992], [9.827, 3.173, 13.219], [9.821, 10.19, 11.472], [4.306, 6.373, 6.125], [8.108, 4.556, 7.18], [7.948, 8.412, 7.813], [8.141, 2.042, 5.929], [8.254, 10.461, 11.532], [7.672, 2.637, 9.745], [7.129, 5.083, 11.711], [4.978, 3.663, 12.299], [5.519, 5.102, 11.833], [8.178, 8.204, 6.193], [6.816, 0.073, 10.903], [1.36, 10.481, 8.397], [1.685, 6.778, 5.998], [0.778, 3.491, 11.003], [6.37, 9.491, 9.806], [10.242, 9.359, 12.763], [8.206, 0.493, 6.482], [6.148, 6.028, 7.929], [8.757, 3.429, 14.49], [6.993, 0.261, 7.577], [4.683, 0.806, 14.187], [2.664, 7.94, 11.432], [1.627, 2.932, 8.526], [8.802, 3.104, 7.005], [10.027, 9.435, 10.058], [5.395, 8.51, 7.51], [6.852, 3.969, 9.431], [8.708, 2.853, 10.93], [4.878, 5.78, 10.446], [9.749, 0.4, 6.996], [2.838, 5.842, 6.652], [1.996, 2.967, 10.057], [7.99, 6.372, 11.187], [7.08, 7.641, 11.655], [6.639, 9.308, 8.246], [1.596, 1.596, 6.306], [10.088, 2.655, 11.714], [2.412, 4.269, 6.366], [1.785, 7.828, 12.82], [6.576, 1.532, 10.225], [9.667, 7.594, 6.003], [8.064, 9.692, 5.488], [3.371, 5.64, 9.785], [0.899, 9.18, 9.248], [7.376, 5.182, 8.498], [8.198, 6.128, 9.552], [2.019, 10.203, 13.95], [3.156, 4.081, 10.098], [4.717, 6.541, 23.701], [4.387, 8.291, 25.512], [3.238, 10.041, 25.086], [7.196, 4.791, 25.466], [9.906, 8.322, 18.007], [9.64, 8.294, 25.509], [7.238, 10.045, 23.506], [0.891, 8.302, 21.803], [0.574, 1.291, 23.98], [1.012, 4.896, 21.607], [5.831, 4.79, 23.988], [3.432, 1.2, 21.332], [3.241, 3.041, 25.084], [1.943, 4.797, 25.462], [1.506, 4.851, 17.894], [7.244, 6.535, 23.504], [1.279, 2.964, 19.895], [2.907, 0.855, 15.302], [4.714, 3.041, 23.693], [4.713, 10.044, 23.702], [9.965, 6.545, 23.696], [1.942, 1.291, 25.452], [9.639, 4.797, 25.512], [2.715, 9.761, 18.056], [0.923, 1.161, 21.861], [8.494, 6.542, 25.089], [5.829, 1.294, 23.991], [9.637, 1.287, 25.508], [8.492, 3.042, 25.094], [5.902, 6.736, 20.511], [1.989, 3.045, 23.5], [7.722, 3.096, 21.457], [0.134, 4.777, 19.403], [7.244, 3.042, 23.508], [6.249, 1.358, 21.85], [9.965, 3.045, 23.704], [3.603, 6.089, 19.756], [2.536, 3.184, 21.397], [9.959, 10.042, 23.691], [7.198, 8.291, 25.458], [10.038, 8.182, 19.917], [1.989, 10.038, 23.499], [1.993, 6.541, 23.5], [10.294, 1.432, 20.116], [7.744, 6.298, 21.422], [4.383, 1.296, 25.512], [2.677, 6.341, 17.982], [3.241, 6.54, 25.087], [6.771, 2.833, 19.63], [7.704, 10.169, 21.383], [2.25, 6.553, 21.374], [6.432, 4.222, 16.838], [3.508, 5.0, 21.988], [3.724, 0.931, 18.345], [0.58, 4.796, 23.985], [3.563, 8.419, 21.253], [1.946, 8.293, 25.456], [9.165, 6.333, 19.977], [9.224, 10.104, 20.018], [8.492, 10.041, 25.088], [7.195, 1.296, 25.467], [2.267, 10.051, 21.474], [6.028, 9.644, 20.348], [4.385, 4.787, 25.507], [0.578, 8.295, 23.981], [5.827, 8.293, 23.988], [9.355, 4.632, 17.846], [8.804, 1.387, 21.647], [6.192, 4.657, 21.79], [1.878, 8.013, 17.204], [9.448, 10.256, 16.087], [1.668, 4.984, 14.297], [1.328, 2.171, 15.668], [1.427, 10.01, 19.642], [4.196, 3.463, 20.173], [0.394, 8.173, 14.936], [5.562, 7.739, 12.548], [4.163, 8.353, 11.716], [7.303, 0.999, 17.266], [0.035, 6.027, 13.701], [4.256, 6.224, 16.552], [4.802, 5.109, 20.733], [7.178, 3.319, 14.215], [10.47, 1.292, 16.43], [5.196, 6.092, 13.111], [1.175, 6.785, 19.627], [4.03, 1.776, 12.122], [9.093, 5.01, 14.798], [9.216, 2.45, 15.687], [4.976, 8.204, 20.147], [3.736, 3.061, 15.499], [5.87, 0.049, 12.218], [1.334, 10.442, 16.661], [3.886, 9.822, 16.235], [8.174, 3.024, 17.815], [5.104, 1.472, 19.838], [5.199, 8.117, 16.413], [8.708, 4.723, 22.04], [10.054, 1.625, 18.094], [2.151, 3.414, 14.758], [8.348, 8.248, 21.563], [2.535, 2.285, 13.409], [5.456, 4.315, 15.193], [0.26, 8.877, 16.615], [4.246, 8.404, 18.521]]}, "structure_after_r2SCAN": {"cell_angstrom": [10.5, 10.5, 31.0], "elements": "O Si Si O O Si Si O O Si O O O O O O Si Si O O O O O Si O O O O O Si O O Si Si Si O O O O O Si O Si O O Si O Si O O O O O O Si Si Si O Si O Si O O O O O Si Si Si O O O O O Hf O O O O O Hf O Hf O Hf O O O O Hf O O O O O Hf O Hf Hf O Hf O O Hf Hf O O O O Hf O O Hf O O Hf Hf O Hf Hf O Hf Hf O O O Hf O O O O Hf O Hf O O Hf Hf O O O O O O O O O O Al O O Ce O Al O Al O O Ce O O Al O O O O Ce Ce Ce O O Al O O Ce Al O", "tags": "100010010110110111110011000011111010011100101100100110011100101100100111222212212121221211222221122221211212112212211212111111212112211222111111111111111111111111111111111111111", "positions_angstrom": [[2.419, 6.46, 10.78], [0.858, 0.258, 6.874], [0.683, 7.931, 6.526], [0.767, 7.976, 8.157], [7.179, 8.942, 16.579], [5.648, 7.048, 6.781], [1.409, 3.101, 6.939], [9.381, 3.243, 20.013], [6.904, 7.275, 5.729], [5.943, 10.321, 13.884], [2.654, 1.6, 10.55], [8.52, 2.298, 8.402], [0.043, 1.138, 11.648], [5.658, 8.724, 14.044], [2.857, 6.079, 8.246], [7.275, 0.213, 14.663], [1.047, 9.013, 13.707], [7.846, 10.402, 16.221], [9.436, 6.373, 11.917], [2.021, 8.963, 10.386], [10.346, 3.455, 6.681], [1.143, 9.414, 5.992], [9.833, 3.256, 13.22], [9.83, 10.204, 11.504], [4.306, 6.373, 6.125], [8.108, 4.556, 7.18], [7.948, 8.412, 7.813], [8.141, 2.042, 5.929], [8.258, 10.442, 11.554], [7.682, 2.644, 9.751], [7.133, 5.075, 11.719], [4.984, 3.647, 12.272], [5.522, 5.095, 11.83], [8.178, 8.204, 6.193], [6.829, 0.071, 10.912], [1.36, 10.481, 8.397], [1.685, 6.778, 5.998], [0.776, 3.504, 10.998], [6.379, 9.494, 9.808], [10.262, 9.353, 12.781], [8.206, 0.493, 6.482], [6.148, 6.028, 7.929], [8.76, 3.455, 14.501], [6.993, 0.261, 7.577], [4.691, 0.805, 14.182], [2.66, 7.916, 11.437], [1.627, 2.932, 8.526], [8.802, 3.104, 7.005], [10.045, 9.474, 10.074], [5.395, 8.51, 7.51], [6.852, 3.969, 9.431], [8.72, 2.86, 10.933], [4.884, 5.767, 10.438], [9.749, 0.4, 6.996], [2.838, 5.842, 6.652], [1.99, 2.973, 10.058], [7.986, 6.368, 11.196], [7.067, 7.631, 11.66], [6.639, 9.308, 8.246], [1.596, 1.596, 6.306], [10.091, 2.684, 11.736], [2.412, 4.269, 6.366], [1.79, 7.828, 12.831], [6.602, 1.525, 10.226], [9.667, 7.594, 6.003], [8.064, 9.692, 5.488], [3.374, 5.63, 9.785], [0.899, 9.18, 9.248], [7.376, 5.182, 8.498], [8.194, 6.123, 9.56], [2.046, 10.217, 13.968], [3.163, 4.069, 10.086], [4.87, 6.562, 23.734], [4.539, 8.311, 25.545], [3.391, 10.062, 25.119], [7.348, 4.812, 25.499], [9.993, 8.355, 18.04], [9.792, 8.315, 25.542], [7.391, 10.065, 23.54], [1.033, 8.321, 21.833], [0.727, 1.312, 24.013], [1.153, 4.914, 21.605], [5.984, 4.811, 24.021], [3.573, 1.19, 21.326], [3.394, 3.062, 25.117], [2.096, 4.817, 25.495], [1.622, 4.871, 17.91], [7.397, 6.556, 23.538], [1.403, 2.974, 19.912], [2.948, 0.856, 15.361], [4.867, 3.062, 23.726], [4.865, 10.065, 23.735], [10.118, 6.566, 23.73], [2.095, 1.312, 25.485], [9.792, 4.817, 25.546], [2.794, 9.773, 18.093], [1.073, 1.193, 21.881], [8.647, 6.562, 25.122], [5.982, 1.314, 24.024], [9.79, 1.308, 25.541], [8.645, 3.063, 25.128], [6.03, 6.765, 20.537], [2.142, 3.066, 23.533], [7.849, 3.114, 21.491], [0.232, 4.796, 19.427], [7.397, 3.063, 23.541], [6.391, 1.37, 21.865], [10.118, 3.066, 23.737], [3.73, 6.084, 19.781], [2.652, 3.192, 21.422], [10.111, 10.062, 23.724], [7.35, 8.312, 25.491], [10.166, 8.215, 19.956], [2.142, 10.059, 23.532], [2.146, 6.562, 23.533], [10.411, 1.462, 20.147], [7.876, 6.323, 21.464], [4.536, 1.317, 25.545], [2.758, 6.366, 18.034], [3.394, 6.561, 25.12], [6.879, 2.871, 19.66], [7.836, 10.194, 21.421], [2.387, 6.566, 21.408], [6.512, 4.256, 16.812], [3.64, 5.018, 22.031], [3.805, 0.931, 18.306], [0.732, 4.816, 24.018], [3.7, 8.449, 21.265], [2.098, 8.314, 25.49], [9.308, 6.365, 20.02], [9.35, 10.13, 20.057], [8.645, 10.061, 25.121], [7.348, 1.316, 25.5], [2.386, 10.063, 21.514], [6.16, 9.664, 20.366], [4.538, 4.808, 25.54], [0.731, 8.316, 24.014], [5.98, 8.313, 24.021], [9.456, 4.674, 17.883], [8.947, 1.411, 21.688], [6.325, 4.684, 21.815], [1.975, 8.03, 17.202], [9.49, 10.278, 16.081], [1.664, 4.996, 14.341], [1.33, 2.155, 15.641], [1.535, 10.005, 19.677], [4.318, 3.469, 20.218], [0.43, 8.18, 14.959], [5.555, 7.734, 12.562], [4.157, 8.339, 11.725], [7.327, 1.026, 17.239], [0.031, 6.04, 13.732], [4.324, 6.232, 16.538], [4.924, 5.117, 20.774], [7.188, 3.307, 14.196], [10.493, 1.301, 16.446], [5.194, 6.083, 13.105], [1.318, 6.829, 19.644], [4.012, 1.765, 12.136], [9.052, 5.047, 14.805], [9.243, 2.475, 15.682], [5.109, 8.234, 20.167], [3.737, 3.014, 15.518], [5.876, 0.047, 12.222], [1.393, 10.453, 16.692], [3.943, 9.803, 16.223], [8.25, 3.061, 17.864], [5.221, 1.482, 19.848], [5.263, 8.121, 16.435], [8.841, 4.743, 22.062], [10.12, 1.639, 18.113], [2.155, 3.42, 14.786], [8.482, 8.275, 21.6], [2.546, 2.362, 13.378], [5.482, 4.28, 15.21], [0.348, 8.882, 16.647], [4.353, 8.422, 18.536]]}, "run_times": ["melt and quench of 2 cells with the learned potential PET-MAD, 64 runs (177 atoms): 2,208 to 4,843 s each on 4 vCPUs (AMD EPYC, Intel Xeon).", "r²SCAN relaxation, 127 runs (177 atoms): 506 to 12,526 s each on 16 vCPUs (AMD EPYC, Intel Xeon).", "HSE06 single point, 4 runs (177 atoms): 598 to 713 s each on 16 vCPUs (AMD EPYC).", "r²SCAN relaxation, with no result as it passed its time limit: 21,604 s on 16 vCPUs (AMD EPYC)."]}